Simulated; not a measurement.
{"formula": "Sc2RhAg", "space_group": "P4/mmm", "property": "orbital make-up of the electronic states", "method": {"name": "r²SCAN, with Löwdin's projections of the states", "program": "our DFT code", "known_error": "In our tests on 61 crystals, our DFT code and VASP agreed within 0.05 eV on a centre and 1 point on a share nine times in ten, but another choice of orbitals often changes a share by 10 to 60% of itself, and typically moves a centre by 0.1 eV, or by 0.3 for an early metal's d and 0.7 for a metal's p."}, "notes": ["Our DFT code projects the states on free atoms' orbitals, made orthogonal by Löwdin's method, and our own script averages over energy, so counts and shares are approximate.", "A shell's centre is the mean energy of the middle 80% of its filled states, over all its element's atoms, and its marks are the means around their 10% and 90% points. Its count includes its share of the bonds, so a formally empty shell has one too.", "Energies are from the Fermi level, and states are counted down to −12 eV, or −17 for Sc 3d. A shell may have gaps between its marks, so its centre is a mean and needn't be a level. Weight in a distant band can pull a mark far out, and the centre too.", "Densities of states are of both spins, and are converged to about 5%, except beside narrow peaks and in dips. Those at the Fermi level are averaged over about 0.1 eV, so beside a steep edge they take in its tail.", "The rest of the states lies in shells that aren't named, such as most elements' outer s, or in no orbital, as between the atoms. Most metals' empty p shells aren't projected on, so their neighbours' counts and shares take in part of that weight.", "The d shell of Sc is wide enough to take in part of the neighbours' states, so its weight in the filled states and at the Fermi level can be too high."], "caution": "The crystal's structure or ground state is in some doubt; see the notes after the results.", "values": {"filled_shells": {"Sc 3d": {"electrons_per_atom": 1.8, "centre_eV": -2.14, "lower_mark_eV": -5.0, "upper_mark_eV": -0.3}, "Rh 4d": {"electrons_per_atom": 8.4, "centre_eV": -2.63, "lower_mark_eV": -3.6, "upper_mark_eV": -1.7}, "Ag 4d": {"electrons_per_atom": 9.7, "centre_eV": -5.74, "lower_mark_eV": -6.1, "upper_mark_eV": -5.0}}, "states_at_the_fermi_level_per_eV_per_atom": 0.59, "mean_states_per_eV_per_atom_in_ranges_from_the_fermi_level": {"−1.5 to 0 eV": 0.49, "−0.3 to 0 eV": 0.55, "0 to 0.3 eV": 0.69, "0 to 1.5 eV": 1.0}, "shares_at_the_fermi_level_percent": {"Sc 3d": 55, "Rh 4d": 12, "Ag 4d": 4, "the rest": 30}, "states_at_the_fermi_level_per_eV_per_atom_of_its_element": {"Sc 3d": 0.64, "Rh 4d": 0.29, "Ag 4d": 0.083}}, "structure": {"cell": {"a": 4.715, "c": 3.255}, "sites": [["Sc", "2e", 0, 0.5, 0.5], ["Rh", "1a", 0, 0, 0], ["Ag", "1c", 0.5, 0.5, 0]], "relaxed_in": "r²SCAN", "starting_structure": "a calculated one from the Alexandria database"}, "ground_state": {"method": "r²SCAN", "program": "our DFT code", "energy_above_hull_meV_per_atom": 58, "magnetic_order": "none"}, "notes_on_the_results": {"notes": ["Within 1.5 eV of the Fermi level the density of states, per eV and atom and averaged over about 0.1 eV, is highest (2.07) at the upper end of that range. Within 1.5 eV of the Fermi level it is lowest (0.37) at −1.15 eV.", "The remaining notes are on the crystal's structure and ground state.", "Another structure of this formula, one from Alexandria in space group P4/mmm too but with its atoms arranged differently, lies 46 meV per atom below the crystal."]}, "run_times": {"this_property": ["Our DFT code, r²SCAN single point with density of states (4 atoms, 704 k-points, 3,920-point k-mesh for the density of states): 16 s on 4 vCPUs (Intel Xeon)."]}}